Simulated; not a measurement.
{"formula": "K4NaCe3Se8", "space_group": "R-3m", "property": "a calculation that gave no result", "of": {"calculation": "magnetocrystalline anisotropy", "settings": {"functional": "r2SCAN", "self-consistent": false}}, "method": {"name": "magnetocrystalline anisotropy, for the crystal as relaxed in r²SCAN+rVV10", "program": "dft"}, "notes": ["The remaining notes are on the crystal's structure and ground state.", "r²SCAN leaves the 4f electron of trivalent Ce at the Fermi level, which can make an insulator a metal. A partly filled 4f shell has several states in r²SCAN, and a calculation can end in one that is up to 0.1 eV per atom above the lowest.", "r²SCAN+rVV10 can give a metal moments that are too large, or that the real one lacks, and can choose the wrong order."], "caution": "The crystal's structure or ground state is in some doubt; see the notes after the results.", "structure": {"cell": {"a": 8.594, "c": 22.448}, "sites": [["K", "3a", 0, 0, 0], ["K", "9e", 0.5, 0, 0], ["Na", "3b", 0, 0, 0.5], ["Ce", "9d", 0.5, 0, 0.5], ["Se", "6c", 0, 0, 0.2375], ["Se", "18h", 0.1594, 0.8406, 0.0977]], "relaxed_in": "r²SCAN+rVV10", "starting_structure": "a calculated one from the Alexandria database"}, "ground_state": {"method": "r²SCAN+rVV10", "program": "dft", "energy_above_hull_meV_per_atom": 16, "magnetic_order": "ferromagnetic", "kind_of_order_is_decided_in_this_method": false}, "notes_on_the_results": {"notes": ["The anisotropy is not settled, since the spins' response to spin–orbit coupling could not be solved.", "The remaining notes are on the crystal's structure and ground state.", "The magnetic order is undecided, since the lowest states are too close to rank with confidence.", "The ground state's Fermi level lies less than 0.1 eV above a gap of about 0.7 eV, with 1 electron between them for every 16 atoms, and less than 0.1 eV below a gap of about 0.4 eV, with 2 holes between them for every 16 atoms."]}, "run_times": {"this_calculation": ["r²SCAN single point with force-theorem magnetic anisotropy, stopped by an error (16 atoms, 108 k-points, spin-polarised): 3.1 min on 16 vCPUs (Intel Xeon)."]}}